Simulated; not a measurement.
{"formula": "NaTlNpBr6", "space_group": "P-31c", "property": "refractive index and optical absorption", "method": {"name": "r²SCAN+rVV10 by independent particles, moved to HSE06's gap, without excitons, local fields, phonons or spin–orbit coupling", "program": "dft", "known_error": "We have no test on magnets, and in our tests on 54 other crystals with direct gaps over 1.2 eV, it missed the refractive index measured below the gap by 3% on average."}, "notes": ["In a magnet one shift for all transitions is crude, and those within an ion's own shell, which colour many such crystals, are missing. With Tl and Np, spin–orbit coupling could lower the edge by anything from almost nothing to about 1.2 eV, and no value from this spectrum is corrected for that. If p, d or f levels of Tl and Np form a band edge, spin–orbit coupling mixes them, which can brighten a weak or forbidden transition, though not one that parity forbids. r²SCAN+rVV10 misplaces the f levels of Np, so the transitions from or to them are unreliable.", "Spin–orbit coupling, which is left out, splits a partly filled f shell, and may change the gap and this spectrum markedly.", "The onsets share the error of HSE06's gap. We have no test on such magnets, and in our tests on four magnetic dioxides of actinides HSE06 missed the measured gap by 0.3 eV on average.", "Coordinates of k are in the reciprocal axes of the conventional cell.", "The remaining notes are on the crystal's structure and ground state.", "A partly filled 5f shell has several states in r²SCAN, and a calculation can end in one that is up to 0.1 eV per atom above the lowest, with another gap and another ranking of the magnetic orders.", "The ground state's moments on neptunium are the spins alone, without the orbital moments that spin–orbit coupling brings. The real moments on neptunium, and their order, may be quite different, or they may vanish.", "r²SCAN puts the filled 5f levels of neptunium too high and the empty ones too low, so the real gap may be much wider than r²SCAN's, as it was by 1.5 to 2 eV in our tests of three dioxides.", "r²SCAN+rVV10 can choose the wrong magnetic order, or give one to a crystal that really has none."], "caution": "The crystal's structure or ground state is in some doubt; see the notes after the results.", "values": {"refractive_index_at_long_wavelengths": 1.92, "electronic_permittivity": 3.7, "refractive_index_at_589_nm": 2.03, "refractive_index_at_589_nm_by_polarisation": {"across c": 2.03, "along c": 2.04}, "birefringence_at_long_wavelengths": 0.001, "birefringence_at_589_nm": 0.007, "abbe_number": null, "onset_of_direct_absorption_at_1_per_μm_eV": 2.45, "onset_above_band_gap_eV": 0.19, "onset_of_direct_absorption_at_10_per_μm_eV": 4.29, "direct_absorption_at_589_nm_per_μm": 0, "efficiency_of_an_ideal_solar_cell_0.5_μm_thick_by_direct_absorption_percent": 11.7}, "structure": {"cell": {"a": 7.396, "c": 13.522}, "sites": [["Na", "2c", "1/3", "2/3", 0.25], ["Tl", "2b", 0, 0, 0], ["Np", "2d", "2/3", "1/3", 0.25], ["Br", "12i", 0.0165, 0.3754, 0.6311]], "relaxed_in": "r²SCAN+rVV10", "starting_structure": "a calculated one from the Alexandria database"}, "ground_state": {"method": "r²SCAN+rVV10", "program": "dft", "energy_above_hull_meV_per_atom": 22, "magnetic_order": "ferromagnetic", "kind_of_order_is_decided_in_this_method": false}, "notes_on_the_results": {"notes": ["Every transition is moved up by 0.87 eV, which makes the least direct gap 2.42 eV, as in HSE06. The band gap in HSE06 is 2.27 eV, and without a phonon or the flip of a spin nothing is absorbed between the two.", "The transition across r²SCAN+rVV10's least direct gap, at a point near k = (0.67, −0.33, 0.36), is forbidden or nearly so: its Kane energy 2|p|²/m is under 0.01 eV. The first transition at that point whose mean Kane energy is 1 eV or more lies 2.59 eV higher.", "The polarisations' onsets lie close together: their spread, from where one reaches 1 per μm to where all do, is 0.01 eV.", "Up to 9 eV, the mean ε₂, smoothed by 0.1 eV, has 6 peaks, of which the lowest in energy and the most prominent are 0.71 at 2.6 eV, 0.86 at 3.9 eV, 3.6 at 5.5 eV and 4.8 at 6.8 eV.", "The mean index rises by 0.1020 from 656 to 486 nm, for an Abbe number of 10.1, which doesn't count, since the crystal absorbs at or near those wavelengths.", "Sunlight (AM1.5G) offers 9.5 mA/cm² above the band gap of 2.27 eV, of which a film 500 nm thick on a mirror, with no reflection at its front, absorbs 6.5 by direct transitions. With only the radiative loss of a perfect absorber with that gap, a film's efficiency would be 11.7%.", "The remaining notes are on the crystal's structure and ground state.", "The magnetic order is undecided, since the lowest states are too close to rank with confidence.", "The magnetic order is in doubt, since the runs that ranked the orders may have filled the orbitals differently."]}, "run_times": {"this_property": ["HSE06 single point with band energies (18 atoms, 12 k-points, bands at 3 k-points, spin-polarised): 7.2 min on 16 vCPUs (Intel Xeon).", "HSE06 single point with band energies (18 atoms, 12 k-points, bands at 3 k-points, spin-polarised): 4.8 min on 32 vCPUs (Intel Xeon).", "PBEsol+U single point, 2 runs (18 atoms, 2×2×2 k-mesh, spin-polarised): 23 s to 4.7 min each on 4 vCPUs (Intel Xeon).", "PBEsol+U search for the lowest filling of the orbitals (18 atoms, 2×2×2 k-mesh, spin-polarised, light settings): 10 min on 4 vCPUs (Intel Xeon).", "r²SCAN+rVV10 single point with independent-particle optics, 2 runs (18 atoms, 75 k-points, spin-polarised): 81 s (1 k-point for the optics, 61 empty bands) and 10 min (133 empty bands, k·p interpolation between the k-points) on 16 vCPUs (Intel Xeon).", "Together these used 8.6 vCPU-hours."]}}